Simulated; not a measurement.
{"formula": "C10H13NO4", "space_group": "P-1", "property": "refractive index and optical absorption", "method": {"name": "r²SCAN+rVV10 by independent particles, moved to HSE06's gap, without excitons, local fields, phonons or spin–orbit coupling", "program": "dft", "known_error": "In our tests on three crystals of molecules or rare-gas atoms the refractive index was 6 to 9% too high, partly because their relaxed cells are denser than the measured ones."}, "notes": ["Local fields, which are strong in a molecule or a molecular ion, would lower the index most along its bonds, and can halve the birefringence, though they hardly changed a carbonate's.", "The onsets rest on HSE06's gap, which is too narrow in such crystals, and leave out excitons, which lower a real edge and so take back much of that error, or reverse it. In our two tests, that gap lay 0.3 and 0.4 eV above the measured edge of absorption.", "Coordinates of k are in the reciprocal axes of the conventional cell.", "The remaining notes are on the crystal's structure and ground state.", "In a crystal of molecules, the gap in r²SCAN+rVV10 was typically 35 to 45% narrower than by G₀W₀ in our tests."], "structure": {"cell": {"a": 5.323, "b": 8.801, "c": 10.173, "alpha": 92.8, "beta": 91.6, "gamma": 101.45}, "sites": [["C", "2i", 0.0164, 0.2424, 0.0508], ["C", "2i", 0.0412, 0.1013, 0.2532], ["C", "2i", 0.0434, 0.6724, 0.1598], ["C", "2i", 0.1426, 0.3487, 0.4738], ["C", "2i", 0.1408, 0.229, 0.1728], ["C", "2i", 0.2299, 0.8578, 0.0023], ["C", "2i", 0.2927, 0.7834, 0.1296], ["C", "2i", 0.3163, 0.2418, 0.4271], ["C", "2i", 0.3815, 0.331, 0.21], ["C", "2i", 0.4813, 0.2016, 0.5372], ["H", "2i", 0.0194, 0.2912, 0.5477], ["H", "2i", 0.0214, 0.3756, 0.3935], ["H", "2i", 0.0657, 0.2781, 0.7657], ["H", "2i", 0.0708, 0.5591, 0.1894], ["H", "2i", 0.2004, 0.9763, 0.0193], ["H", "2i", 0.258, 0.4556, 0.5191], ["H", "2i", 0.2747, 0.4198, 0.9794], ["H", "2i", 0.3567, 0.8703, 0.2096], ["H", "2i", 0.3776, 0.8648, 0.9296], ["H", "2i", 0.3587, 0.1352, 0.6073], ["H", "2i", 0.4453, 0.7191, 0.1142], ["H", "2i", 0.3847, 0.8668, 0.5011], ["H", "2i", 0.4125, 0.692, 0.4119], ["O", "2i", 0.1336, 0.0078, 0.7771], ["O", "2i", 0.1684, 0.0986, 0.3713], ["O", "2i", 0.4864, 0.3161, 0.3308], ["O", "2i", 0.5045, 0.4269, 0.1404], ["N", "2i", 0.1032, 0.3453, 0.9651]], "relaxed_in": "r²SCAN+rVV10", "starting_structure": "a measured one from the Crystallography Open Database"}, "values": {"refractive_index_at_long_wavelengths": 1.68, "electronic_permittivity": 2.82, "refractive_index_at_589_nm": 1.71, "refractive_index_at_589_nm_by_polarisation": {"at 45° from a": 1.53, "another way at 45° from a": 1.76, "at 32° from c": 1.83}, "birefringence_at_long_wavelengths": 0.264, "birefringence_at_589_nm": 0.298, "abbe_number": 30, "onset_of_direct_absorption_at_1_per_μm_eV": 4.73, "onset_above_band_gap_eV": 0.04, "onset_of_direct_absorption_at_10_per_μm_eV": 4.74, "direct_absorption_at_589_nm_per_μm": 0, "efficiency_of_an_ideal_solar_cell_0.5_μm_thick_by_direct_absorption_percent": 0.0}, "ground_state": {"method": "r²SCAN+rVV10", "program": "dft", "energy_above_hull_meV_per_atom": 155, "magnetic_order": "none"}, "notes_on_the_results": {"notes": ["Every transition is moved up by 0.87 eV, which makes the least direct gap 4.73 eV, as in HSE06. The band gap in HSE06 is 4.69 eV, and without phonons nothing is absorbed between the two.", "The transition across r²SCAN+rVV10's least direct gap, at the zone-boundary point k = (0.5, −0.5, 0), is forbidden or nearly so: its Kane energy 2|p|²/m is under 0.01 eV. The first transition at that point whose mean Kane energy is 1 eV or more lies 0.06 eV higher. But absorption is strong just above that gap, so the transition across the least direct gap doesn't describe the edge.", "The polarisations' onsets lie close together: their spread, from where one reaches 1 per μm to where all do, is 0.06 eV.", "Up to 12 eV, the mean ε₂, smoothed by 0.1 eV, has 5 peaks, of which the lowest in energy and the most prominent are 2.8 at 4.9 eV, 2.7 at 5.7 eV, 0.99 at 6.6 eV and 1.1 at 7.4 eV.", "The remaining notes are on the crystal's structure and ground state.", "Its volume ends 9% smaller than in the measured structure from which it began. The calculation leaves out thermal and zero-point expansion."]}, "run_times": {"this_property": ["HSE06 single point with band energies (56 atoms, 12 k-points, bands at 7 k-points): 31 s on 16 vCPUs (AMD EPYC).", "r²SCAN+rVV10 single point with independent-particle optics (56 atoms, 48 k-points, 12-point k-mesh for the optics, 205 bands, k·p interpolation between the k-points): 37 s on 16 vCPUs (AMD EPYC).", "r²SCAN+rVV10 single point with independent-particle optics (56 atoms, 48 k-points, 1 k-point for the optics, 80 empty bands): 25 s on 16 vCPUs (AMD EPYC).", "Together these used 25 vCPU-minutes."]}}